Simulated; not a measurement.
{"series": "Permittivity and gap: rock-salt MgO, as a (hkl) film at −2% biaxial strain", "what_changes": "the film's plane", "about": "These values are gathered from the members' own records, and the series may have further members that aren't given here. A pair of members is compared in the methods that have both. The methods disagree on it if two put it in opposite orders, each by more than any stated margin, and it's otherwise too close to tell if one is within that margin. Signs are counted likewise. A percentage is null where the mean size is within the margin. Agreement between methods doesn't show that they're right.", "quantities": [{"quantity": "1000 over the static permittivity normal to the film", "methods_and_checks": ["DFT in VASP at 0 K, in small ordered cells, from structures that the learned potential PET-MAD proposed. Each functional has its own relaxations. Of the checks against measurements that bear on such cells, r²SCAN+rVV10 passed 2 and missed 1, as the members' records say. Measured films of about Mg₁₃Be₃O₁₆ have a permittivity of 18 (Lee and others), nearly twice MgO's, which this method misses: r²SCAN+rVV10 gives about 9.6, against MgO's 9.5."], "members": [{"member": "(001)", "r²SCAN+rVV10": 85.7, "PBEsol": 78.6, "LDA": 85.7}, {"member": "(111)", "r²SCAN+rVV10": 115.2, "PBEsol": 108.3, "LDA": 115.6}], "agreement": {"margin": 0.8, "all methods": {"on_each_member's_sign": {"agree": 2, "disagree": 0}, "on_each_pair's_order": {"agree": 1, "disagree": 0}}, "PBEsol against r²SCAN+rVV10": {"on_each_member's_sign": {"agree": 2, "disagree": 0}, "on_each_pair's_order": {"agree": 1, "disagree": 0}, "mean_difference": -7.0, "mean_absolute_difference_as_percent_of_the_mean_size": 7.0, "mean_absolute_difference_in_changes_between_members_as_percent_of_their_mean_size": 0.7}, "LDA against r²SCAN+rVV10": {"on_each_member's_sign": {"agree": 2, "disagree": 0}, "on_each_pair's_order": {"agree": 1, "disagree": 0}, "mean_difference": 0.2, "mean_absolute_difference_as_percent_of_the_mean_size": 0.2, "mean_absolute_difference_in_changes_between_members_as_percent_of_their_mean_size": 1.4}}}, {"quantity": "1000 over the mean static permittivity", "methods_and_checks": ["DFT in VASP at 0 K, in small ordered cells, from structures that the learned potential PET-MAD proposed. Each functional has its own relaxations. Of the checks against measurements that bear on such cells, r²SCAN+rVV10 passed 2 and missed 1, as the members' records say. Measured films of about Mg₁₃Be₃O₁₆ have a permittivity of 18 (Lee and others), nearly twice MgO's, which this method misses: r²SCAN+rVV10 gives about 9.6, against MgO's 9.5."], "members": [{"member": "(001)", "r²SCAN+rVV10": 110.2, "PBEsol": 102.8, "LDA": 110.4}, {"member": "(111)", "r²SCAN+rVV10": 115.8, "PBEsol": 108.7, "LDA": 115.9}], "agreement": {"margin": 0.8, "all methods": {"on_each_member's_sign": {"agree": 2, "disagree": 0}, "on_each_pair's_order": {"agree": 1, "disagree": 0}}, "PBEsol against r²SCAN+rVV10": {"on_each_member's_sign": {"agree": 2, "disagree": 0}, "on_each_pair's_order": {"agree": 1, "disagree": 0}, "mean_difference": -7.25, "mean_absolute_difference_as_percent_of_the_mean_size": 6.4, "mean_absolute_difference_in_changes_between_members_as_percent_of_their_mean_size": 5.4}, "LDA against r²SCAN+rVV10": {"on_each_member's_sign": {"agree": 2, "disagree": 0}, "on_each_pair's_order": {"agree": 1, "disagree": 0}, "mean_difference": 0.15, "mean_absolute_difference_as_percent_of_the_mean_size": 0.1, "mean_absolute_difference_in_changes_between_members_as_percent_of_their_mean_size": 1.8}}}, {"quantity": "the permittivity between fields of ±1 MV/cm normal to the film", "methods_and_checks": ["DFT in VASP at 0 K, in small ordered cells, from structures that the learned potential PET-MAD proposed. Each functional has its own relaxations. For such cells it has no check against measurements."], "members": [{"member": "(001)", "r²SCAN+rVV10": 11.7, "PBEsol": 12.7, "LDA": 11.7}, {"member": "(111)", "r²SCAN+rVV10": 8.65, "PBEsol": 9.23, "LDA": 8.66}], "agreement": {"margin": 0.4, "all methods": {"on_each_member's_sign": {"agree": 2, "disagree": 0}, "on_each_pair's_order": {"agree": 1, "disagree": 0}}, "PBEsol against r²SCAN+rVV10": {"on_each_member's_sign": {"agree": 2, "disagree": 0}, "on_each_pair's_order": {"agree": 1, "disagree": 0}, "mean_difference": 0.79, "mean_absolute_difference_as_percent_of_the_mean_size": 7.8, "mean_absolute_difference_in_changes_between_members_as_percent_of_their_mean_size": 13.8}, "LDA against r²SCAN+rVV10": {"on_each_member's_sign": {"agree": 2, "disagree": 0}, "on_each_pair's_order": {"agree": 1, "disagree": 0}, "mean_difference": 0.005, "mean_absolute_difference_as_percent_of_the_mean_size": 0.0, "mean_absolute_difference_in_changes_between_members_as_percent_of_their_mean_size": 0.3}}}, {"quantity": "the gap, in eV", "methods_and_checks": ["DFT in VASP at 0 K, in small ordered cells, from structures that the learned potential PET-MAD proposed. Each functional has its own relaxations, but for the hybrids and any G₀W₀, which are on the r²SCAN+rVV10 structures. Of the checks against measurements that bear on such cells, HSE06 passed 1 and missed none, as the members' records say."], "members": [{"member": "(001)", "r²SCAN+rVV10": 5.99, "PBEsol": 4.87, "LDA": 5.29, "HSE06": 6.91, "dielectric-dependent hybrid": 8.39, "G₀W₀": 8.08}, {"member": "(111)", "r²SCAN+rVV10": 6.01, "PBEsol": 4.89, "LDA": 5.29, "HSE06": 6.95, "dielectric-dependent hybrid": 8.44}], "agreement": {"margin": 0.02, "all methods": {"on_each_member's_sign": {"agree": 2, "disagree": 0}, "on_each_pair's_order": {"agree": 0, "disagree": 0, "too_close_to_tell": 1}}, "PBEsol against r²SCAN+rVV10": {"on_each_member's_sign": {"agree": 2, "disagree": 0}, "on_each_pair's_order": {"agree": 0, "disagree": 0, "too_close_to_tell": 1}, "mean_difference": -1.12, "mean_absolute_difference_as_percent_of_the_mean_size": 18.7, "mean_absolute_difference_in_changes_between_members_as_percent_of_their_mean_size": null}, "LDA against r²SCAN+rVV10": {"on_each_member's_sign": {"agree": 2, "disagree": 0}, "on_each_pair's_order": {"agree": 0, "disagree": 0, "too_close_to_tell": 1}, "mean_difference": -0.71, "mean_absolute_difference_as_percent_of_the_mean_size": 11.8, "mean_absolute_difference_in_changes_between_members_as_percent_of_their_mean_size": null}, "HSE06 against r²SCAN+rVV10": {"on_each_member's_sign": {"agree": 2, "disagree": 0}, "on_each_pair's_order": {"agree": 0, "disagree": 0, "too_close_to_tell": 1}, "mean_difference": 0.93, "mean_absolute_difference_as_percent_of_the_mean_size": 15.5, "mean_absolute_difference_in_changes_between_members_as_percent_of_their_mean_size": null}, "dielectric-dependent hybrid against r²SCAN+rVV10": {"on_each_member's_sign": {"agree": 2, "disagree": 0}, "on_each_pair's_order": {"agree": 0, "disagree": 0, "too_close_to_tell": 1}, "mean_difference": 2.42, "mean_absolute_difference_as_percent_of_the_mean_size": 40.2, "mean_absolute_difference_in_changes_between_members_as_percent_of_their_mean_size": null}}}]}